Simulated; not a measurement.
{"formula": "Na3CuO3", "space_group": "P4_2/mnm", "property": "relaxed structure and formation energy", "method": {"name": "r²SCAN", "program": "dft", "known_error": "On oxides and halides in our tests, it missed measured formation enthalpies by 0.07 eV per atom and volumes by 1% on average. Its competing phases and elements may have used any of our builds. Put on one zero, their energies agreed within 0.13 meV per atom in nine of ten, but about one magnetic run in fifty ended in another state."}, "notes": ["A learned potential took the relaxation's first steps, and DFT finished it. No distortion of lower symmetry was looked for, except any that an order of spins or orbitals brings, so the crystal may be unstable against one.", "The hull is built from a list of measured and predicted phases of these elements, in the same method. Most of those were relaxed by a learned potential and then loosely by DFT, which in a few left the potential's cell as it was.", "In our tests the cohesive energies of 22 transition metals missed by 0.4 eV per atom on average, and a compound carries its elements' errors in proportion.", "A label such as Na1 counts that element's sites, in the structure's order.", "The formation energy is relative to bcc Na, fcc Cu and O₂ molecules.", "The relaxed crystal is itself among the listed phases, one from the Materials Project.", "In our tests on oxides and fluorides of Cu or Ag that is beyond divalent, the gap in r²SCAN was typically 45 to 65% narrower than HSE06's, which may itself be too wide."], "structure": {"cell": {"a": 9.126, "c": 4.421}, "sites": [["Na", "4f", 0.1498, 0.1498, 0], ["Na", "8i", 0.1269, 0.6287, 0], ["Cu", "4f", 0.3905, 0.3905, 0], ["O", "4g", 0.405, 0.595, 0], ["O", "8i", 0.1916, 0.3942, 0]], "relaxed_in": "r²SCAN", "before_relaxation": {"source": "a calculated one from the Materials Project", "space_group": "P4_2/mnm", "cell": {"a": 9.068, "c": 4.434}, "sites": [["Na", "4f", 0.1474, 0.1474, 0], ["Na", "8i", 0.1261, 0.6286, 0], ["Cu", "4f", 0.3894, 0.3894, 0], ["O", "4g", 0.4044, 0.5956, 0], ["O", "8i", 0.1888, 0.3927, 0]]}}, "values": {"formation_energy_eV_per_atom": -1.289, "energy_above_hull_meV_per_atom": 17, "cohesive_energy_eV_per_atom": 3.52, "band_gap_eV": 1.53, "gap_is_direct": true, "least_direct_gap_eV": 1.53, "density_g_per_cm3": 3.26, "volume_Å3_per_atom": 13.15, "magnetic_order": "none", "dimensions_of_bonding": 3, "is_polar": false, "nearest_neighbours_Å": {"Cu–O": 1.82, "Na–O": 2.22}, "neighbours": {"Na1": "4 O (2 at 2.26 and 2 at 2.32 Å) [NaO₄, with angles of 71, 104 and 144°]", "Na2": "5 O (4 at 2.22 to 2.56 and 1 at 2.91 Å)", "Cu": "4 O (2 at 1.82 and 2 at 1.87 Å) [CuO₄ square, angles 82 to 93°]", "O1": "2 Cu at 1.87 Å (98° apart) and 4 Na (2 at 2.32 and 2 at 2.56 Å)", "O2": "1 Cu at 1.82 Å and 5 Na (4 at 2.22 to 2.29 and 1 at 2.91 Å)"}, "shortest_distances_of_other_pairs_Å": {"Cu–Cu": 2.83, "Na–Na": 3.01, "Na–Cu": 3.11}, "lowest_mixture_of_other_formulas": [{"formula": "Na7Cu3O8", "space_group": "P-1", "share_of_atoms": 0.857, "formation_energy_eV_per_atom": -1.273, "structure_is_from": "the Materials Project"}, {"formula": "Na2O", "space_group": "Fm-3m", "share_of_atoms": 0.143, "formation_energy_eV_per_atom": -1.356, "structure_is_from": "the Materials Project"}], "energy_above_that_mixture_meV_per_atom": -3}, "measured": ["Measured on Na3CuO3 (Cmce): volume 12.85 Å³/atom (diffraction)."], "notes_on_the_results": {"notes": ["Through its 4 O, Na1 shares edges with 4 Na and 1 Cu, and corners with 6 Na (Na–O–Na 76 to 155°) and 4 Cu. Through its 5 O, Na2 shares edges with 7 Na and 1 Cu, and corners with 5 Na (Na–O–Na 76 to 155°) and 4 Cu. Through its 4 O, Cu shares edges with 3 Na and 1 Cu, and corners with 12 Na.", "The crystal lies 17 meV per atom above another structure of this formula, one from the Materials Project in space group Cmce. That structure has a formation energy of −1.306 eV per atom and 12.6 Å³ per atom, and is listed with 84 atoms in its primitive cell. On its own mesh of k-points, that structure's gap is 1.1 eV in r²SCAN. The Materials Project or the COD lists a sample in that space group.", "No moments survive from a start with parallel spins.", "The band gap is direct, at A."]}, "run_times": {"relaxation_and_ground_state": ["The learned potential PET-MAD, first guess at the structure, which DFT may not use (28 atoms): 16 s on 4 vCPUs (Intel Xeon).", "r²SCAN single point, 2 runs (28 atoms): 26 s (24 k-points, spin-polarised) and 51 s (108 k-points) on 4 vCPUs (Intel Xeon).", "r²SCAN relaxation (28 atoms, 24 k-points, 4 steps): 21 s on 4 vCPUs (Intel Xeon).", "r²SCAN single point with band energies (28 atoms, 24 k-points, bands at 37 k-points): 13 s on 16 vCPUs (Intel Xeon).", "r²SCAN single point with band energies (28 atoms, 24 k-points, bands at 18 k-points): 40 s on 4 vCPUs (Intel Xeon).", "Together these used 14 vCPU-minutes."]}}